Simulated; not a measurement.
{"step": "hfac* + O* → CF3C(O)CC(CF3)O* + OH*", "abbreviations": {"hfac": "hexafluoroacetylacetonate, C5HO2F6"}, "face": "Ir(100)", "about": "Part of a network of reactions for the thermal atomic layer deposition of Ir on itself. The slab was cut from the crystal at rev-vdW-DF2's lattice (a = 3.859 Å), and is 7.7 Å thick, with its lowest 60% of atoms held. In rev-vdW-DF2 its surface energy is 22% above that of the lowest face that was tried, (111). In rev-vdW-DF2's tests of this slab with Cl, CO and an adatom, a finer k-mesh than the energies' moved an energy of adsorption by up to 0.009 eV (0.5%), a wider cell (where the site was the same) by 0.02 eV (0.9%), and more held layers by 0.06 eV (3.3%), where the percentages are of those energies' mean size. This face is as it was cut. A real clean Ir(100) takes on a denser, nearly hexagonal top layer, which many adsorbates undo, and which wasn't calculated.", "method": "Plane-wave PAW DFT in our DFT code. rev-vdW-DF2 made the structures and vibrations, from starts that learned potentials proposed, and r²SCAN+rVV10, optB88-vdW and RPBE are single points on those structures. optB88-vdW is close kin to rev-vdW-DF2, so their agreement shows little, and RPBE has no dispersion, so it binds large fragments too weakly. A star marks what is adsorbed. Each fragment is alone in its cell on a clean face, where a film that grows is crowded and rough. Energies are electronic, with no zero-point energy unless they say so. The slab is Ir125, with its lowest 75 atoms held, in a cell of 1.86 nm² by 25 Å, with a dipole correction. Its k-mesh is 2×2 shifted for structures and 3×3 shifted for energies, which are extrapolated from a Gaussian smearing of 0.2 eV. Each energy had a search for lower electronic states. rev-vdW-DF2's also tested for a magnet, and the other methods have spin only where it found one. Wavenumbers are with the slab held still, so by the reduced mass the stretch of a bond to one of its atoms is too low, by up to about half where that atom is much the lighter. Reactants and products are each at their lowest found, and apart, from runs that aren't among those timed here. Atoms count as bonded within 1.22 times the sum of their covalent radii plus 0.1 Å, and hollows of different stacking aren't told apart.", "search": "The learned potential PET-MAD began 18 scans and 40 guesses with the bonds half made, and refined the lowest, which it also tried at 24 other places. Another learned potential climbed from 32 copies of the lowest tops. DFT tried 1 of the lowest paths, and a lower one may exist. Moves between sites and conformers are taken to be faster than the step. One calculator jumped between all these structures, which is the likely cause of any warning on its trajectory's energy.", "known_errors": ["Against 15 barriers of small molecules on Ru, Rh, Ir and NiAl, derived from measurements (three are those of functionals that match molecular beams, one of them RPBE), the mean absolute error was 0.41 eV (46% of the mean size) in rev-vdW-DF2, 0.50 (55%) in r²SCAN+rVV10, 0.35 (39%) in optB88-vdW and 0.16 (18%) in RPBE. On average rev-vdW-DF2 put the 7 from the gas 0.56 eV (77%) too low, the 5 splittings on the surface 0.29 eV (31%) too low and the 3 recombinations 0.28 eV (22%) too high. In rev-vdW-DF2, 29 differences between them of over 0.2 eV (0.87 on average) were 58% off, and 86% had the right sign. So rev-vdW-DF2 missed our pass mark (0.2 eV and 25%, with differences under 50% off and 85% right in sign). RPBE met it. Trends between faces are barely tested. No measured case had a halogen, a precursor or a large ligand, or was on Mo or a silicide.", "A random 162 steps were searched again on PET-MAD alone, about three times as hard and from another seed. In rev-vdW-DF2 its top was over 0.1 eV lower (about 14% of a typical barrier) in 24, and that much higher in 11. Only 10 of the lower ones were converged saddles that lead to the products, and those were at most 0.5 eV lower.", "As a test of the program alone, VASP made r²SCAN+rVV10 single points on the same structures for 1099 steps of smaller fragments without spin. Its barriers differed from our DFT code's by a mean 0.004 eV (0.6% of their mean size), and by at most 0.03."], "outcome": "The top is a saddle that was converged on DFT's forces, with a negative curvature along its mode. DFT relaxations from its two sides gave the structures before and after it. Those could stop at 0.05 eV/Å, so either may be a shelf and no true minimum.", "top_above_the_reactants_eV": {"rev-vdW-DF2": 0.94, "r²SCAN+rVV10": 0.98, "optB88-vdW": 1.02, "RPBE": 1.03, "range": "0.09 eV, 9% of their mean size (0.08 eV without RPBE)"}, "reaction_energy_eV": {"rev-vdW-DF2": -0.19, "r²SCAN+rVV10": -0.38, "optB88-vdW": -0.12, "RPBE": -0.11, "range": "0.27 eV, 135% of their mean size (0.26 eV without RPBE)", "signs": "agree"}, "rates": {"about": "By transition-state theory, at kT/h over the highest in free energy of the top and the two sides, with no tunnelling, diffusion or count of equivalent paths. Where two fragments meet, a constant is per site, and is to be multiplied by both coverages. The adsorbate's atoms vibrate harmonically on a rigid slab, with imaginary modes and those under 50 cm⁻¹ raised to that, which understates the entropy of what is loosely bound.", "°C": [200, 300, 400], "forward": {"rev-vdW-DF2_zero_point_change_to_the_top_eV": -0.15, "rev-vdW-DF2_prefactor_over_the_top_at_300_°C_per_s": "5.6e+12", "log10_rate_constant_per_s": {"rev-vdW-DF2": [4.3, 5.8, 6.8], "r²SCAN+rVV10": [3.9, 5.5, 6.6], "optB88-vdW": [3.4, 5.1, 6.2], "RPBE": [3.3, 5.0, 6.1], "range": [1.0, 0.8, 0.7], "range_without_RPBE": [0.9, 0.7, 0.6]}}, "backward": {"rev-vdW-DF2_zero_point_change_to_the_top_eV": -0.14, "rev-vdW-DF2_prefactor_over_the_top_at_300_°C_per_s": "2.3e+12", "log10_rate_constant_per_s": {"rev-vdW-DF2": [1.7, 3.6, 4.9], "r²SCAN+rVV10": [-0.6, 1.7, 3.3], "optB88-vdW": [1.7, 3.6, 4.9], "RPBE": [1.7, 3.6, 4.9], "range": [2.3, 1.9, 1.6], "range_without_RPBE": [2.3, 1.9, 1.6]}}}, "in_rev-vdW-DF2": {"apart": {"hfac*": "O to 1 Ir (×2); C to 1 Ir (×2); C to 2 Ir", "O*": "O to 2 Ir", "OH*": "O to 2 Ir", "CF3C(O)CC(CF3)O*": "O to 2 Ir (×2); C to 1 Ir (×2); C to 2 Ir"}, "along_the_path": {"before": {"eV_against_the_top_on_the_structures_mesh": -1.03, "parting_C3–H4_Å": 1.09, "forming_H4–O15_Å": 2.21, "bonded": "O to 1 Ir (×2); C to 1 Ir (×2); C to 2 Ir; O to 2 Ir"}, "top": {"eV_against_the_top_on_the_structures_mesh": 0.0, "parting_C3–H4_Å": 1.58, "forming_H4–O15_Å": 1.11, "bonded": "O to 1 Ir (×2); C to 1 Ir (×2); C to 2 Ir; O to 2 Ir"}, "after": {"eV_against_the_top_on_the_structures_mesh": -0.08, "parting_C3–H4_Å": 2.24, "forming_H4–O15_Å": 0.99, "bonded": "O to 1 Ir (×2); C to 1 Ir (×2); C to 2 Ir; O to 2 Ir"}}, "at_the_top": {"bonds_to_the_slab_Å": {"O1–Ir(s)": [2.02], "C2–Ir(s)": [2.1], "C3–Ir(s)": [2.21, 2.21], "C5–Ir(s)": [2.1], "O6–Ir(s)": [2.02], "O15–Ir(s)": [2.04, 2.04]}, "own_bonds_Å": {"O1–C2": 1.35, "C2–C3": 1.5, "C3–C5": 1.5, "C5–O6": 1.35, "C5–C7": 1.54, "C7–F8": 1.35, "C7–F9": 1.35, "C7–F10": 1.35, "C2–C11": 1.54, "C11–F12": 1.35, "C11–F13": 1.35, "C11–F14": 1.35}, "bader_charge_e": -1.67, "bader_charges_e": {"O1": -0.92, "C2": 0.56, "C3": -0.36, "C5": 0.56, "O6": -0.92, "C7": 1.78, "F8": -0.64, "F9": -0.61, "F10": -0.63, "C11": 1.78, "F12": -0.64, "F13": -0.63, "F14": -0.61, "O15": -0.89}, "work_function_eV": {"clean": 5.81, "with_it": 6.13}, "d_band_centre_of_the_bonded_atoms_when_clean_eV": -2.03, "largest_move_of_a_slab_atom_Å": 0.11, "wavenumbers_cm-1": "487i 48 54 57 64 67 73 121 173 216 221 227 246 297 303 369 372 398 399 470 473 490 502 515 539 564 605 608 668 720 745 770 931 991 1027 1070 1075 1076 1096 1109 1121 1192 1195 1254 1320", "structure_Å": "O1 0.00 0.00 2.00; C2 0.06 1.35 2.02; C3 1.35 2.06 1.75; H4 1.35 3.63 1.85; C5 2.64 1.35 2.02; O6 2.71 0.00 2.00; C7 3.50 1.92 3.16; F8 3.50 3.27 3.18; F9 3.01 1.49 4.35; F10 4.78 1.49 3.07; C11 -0.79 1.92 3.16; F12 -0.80 3.27 3.18; F13 -2.07 1.50 3.07; F14 -0.30 1.49 4.35; O15 1.35 4.69 1.52; Ir(s) -0.05 -0.63 0.08; Ir(s) -0.09 2.12 0.07; Ir(s) 2.80 2.12 0.07; Ir(s) 2.76 -0.63 0.08; Ir(s) -0.08 4.88 0.08; Ir(s) 2.78 4.88 0.08"}}, "notes": ["Whatever has over nine atoms other than H is in a wider cell than the rest. Each energy is taken against its own cell's clean slab."], "run_times": ["a search for a fragment's poses with the learned potential PET-MAD (139 atoms): 1,289 s on 16 vCPUs (AMD EPYC).", "a search for a step's saddles with the learned potential PET-MAD (140 atoms): 3,176 s on 16 vCPUs (Intel Xeon).", "rev-vdW-DF2 search for a saddle and its ends in our DFT code, with the learned potential PET-MAD choosing the steps (140 atoms): 1,235 s on 16 vCPUs (AMD EPYC).", "rev-vdW-DF2 relaxation of a slab in our DFT code (125 atoms): 186 s on 16 vCPUs (Intel Xeon).", "a run of our DFT code that needed more memory, 2 runs (125 to 140 atoms): 450 to 672 s each on 16 vCPUs (Intel Xeon).", "rev-vdW-DF2 single point on a slab in our DFT code, with a search for lower electronic states, 2 runs (125 to 140 atoms): 418 to 863 s each on 32 vCPUs (AMD EPYC, Intel Xeon).", "r²SCAN+rVV10 single point on a slab in our DFT code, with a search for lower electronic states, 2 runs (125 to 140 atoms): 405 to 532 s each on 16 vCPUs (AMD EPYC).", "optB88-vdW single point on a slab in our DFT code, with a search for lower electronic states, 2 runs (125 to 140 atoms): 155 to 450 s each on 16 vCPUs (AMD EPYC, Intel Xeon).", "RPBE single point on a slab in our DFT code, with a search for lower electronic states, 2 runs (125 to 140 atoms): 209 to 231 s each on 16 vCPUs (Intel Xeon).", "rev-vdW-DF2 single point on a slab in our DFT code, with a search for lower electronic states (125 atoms): 291 s on 16 vCPUs (Intel Xeon).", "searches for saddles and their ends with a learned potential, and not DFT (140 atoms): 8 s on one shared H100.", "rev-vdW-DF2 force constants of an adsorbate by finite differences in our DFT code, 3 runs (140 atoms): 1,352 to 5,956 s each on 16 vCPUs (AMD EPYC, Intel Xeon)."]}